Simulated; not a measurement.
{"material": "WSi₂ on CdS(0001)", "family": "semiconductors under one contact", "design": {"semiconductor": "CdS", "face": "(0001)", "contact": "WSi2"}, "name": "WSi₂ on CdS(0001)", "semiconductor": "CdS", "semiconductor_face": "(0001)", "contact": "WSi2", "contact_structure": "MoSi₂ type", "contact_space_group": "I4/mmm", "spin": "none, so any magnetic order is left out", "terminating_element": null, "segregated_element": null, "method": "Periodic cells of alternating semiconductor and contact, each with two interfaces and its own orientation of the contact, which takes the strain. The learned potential PET-MAD chose each cell's endings and arrangement. Our DFT code then relaxed all but the semiconductor's middle in r²SCAN (PAW, 480 eV). A barrier joins r²SCAN's Fermi level to the bulk's HSE06 band edges through the electrostatic potential in that middle, with spin–orbit coupling in the valence edge. It is the named face's, and the interface energy is the mean of that face's and the opposite one's. The interface energy is against the bulk semiconductor and the strained contact, whose strain energy is the learned potential's, at the chemical potentials given, which are in the middle of any range that is left free, and against the pure element for any added atoms. That with no reservoir has each cell at the potentials that favour it least, of those that the two crystals allow. A relaxation has settled once its forces are under 0.12 eV/Å and the next step promises under 0.03 eV, or once they are under 0.35 eV/Å and two steps have gained under 0.03 eV.", "check_against_measurements": {"summary": "The calculated electron barriers were compared with 84 published values, for cleanly laid metals and a few silicides on 16 semiconductors, and their difference between two semiconductors under one contact was 0.42 eV off (root mean square), or 0.38 eV without two partly finished cases. Diamond, SiC, GaN and ZnO were then set aside, as their barriers had been 0.6 to 1.2 eV off in separate checks of changing the contact, and on the other eleven it was 0.30 eV off, against 0.58 eV for predicting none, with barriers that were 0.16 eV too low on average, and nearly 0.4 eV on ZnS, ZnTe and CdTe. The difference between two contacts on one III–V crystal was worse than predicting none, and so was that between two nitrides or other such compounds on Si or Ge. On Ge, counting a later comparison, six of the seven contacts that were calculated under 0.35 eV measure 0.49 to 0.60. The ordered alloys, InAs, GaSb, AlSb, AlP, BP, BAs, BeTe, CdSe, the polar faces of CdS, compound contacts on any of these but Si and Ge, hole barriers, interface energies and the effect of changing the face are unchecked.", "properties": {"electron barrier": {"bar": "missed, with an error in a change of 0.42 eV, against a bar of 0.40 and 1.50 for predicting no change, once two partly finished cases are counted", "least_change_taken_as_resolved": "0.45 eV"}}, "failed": {"a barrier's change between two contacts on one III–V crystal": "an error in a change of 0.22 eV, against a bar of 0.40 and 0.17 for predicting no change", "a barrier's change between two nitrides or other such compounds on Si or Ge": "an error in a change of 0.36 eV, against a bar of 0.40 and 0.26 for predicting no change"}}, "notes": ["with one cell, the barrier is that of the arrangement found, and another search could give a different one", "on this polar face the barrier is rough, as the potential's slope in the semiconductor's middle is followed in a straight line to the face", "every interface is clean and at 0 K; the search lets the outer 3 to 4 Å of each crystal mix, which for a reactive metal can take up most or all of the contact, as that may be only 11 Å thick", "the search is short and can miss the lowest arrangement, and the barriers have no image lowering or band bending", "the k-mesh is shifted to leave out the zone's centre, so states at a band's very edge aren't sampled; a negative barrier means that the Fermi level lies in the band, and its size is rough", "VASP supplied the band edges' small steps from the k-mesh to the true extrema, and the spin–orbit shift", "the search could add or remove outer atoms, so the element that meets the contact needn't be the one that usually ends this face"], "caution": "Some of these results are doubtful; see the notes after them.", "electron_barrier_eV": -0.07, "hole_barrier_eV": 2.24, "hse06_band_gap_eV": 2.16, "interface_energy_J_per_m2": 1.64, "interface_energy_with_no_reservoir_J_per_m2": 2.1, "values_are": "means over the cells", "cells_without_a_result": 0, "barrier_standard_error_eV": 0.14, "barrier_standard_error_is": "from the 0.14 eV by which such a contact's cells usually scatter", "chemical_potentials_against_the_elements_eV": {"Cd": -0.81, "S": -0.81, "W": -0.47, "Si": -0.23}, "cells": [{"contact_face": "(110)", "contact_strains_percent": [6.9, 6.0], "area_angstrom2": 60.2, "formula": "Cd28S32Si37W18", "electron_barrier_eV": -0.07, "hole_barrier_eV": 2.24, "interface_energy_J_per_m2": 1.64, "rough_electron_barrier_at_the_opposite_face_eV": 0.23, "k_mesh": [4, 4, 1], "largest_force_eV_per_angstrom": 0.08, "relaxation_settled": true, "thickest_mixed_layer_angstrom": 0.5, "contact_atoms": 55, "contact_atoms_over_3.6_angstrom_from_the_semiconductors": 36, "structure_from_the_learned_potential": {"lattice_angstrom": [[8.341, 0.0, 0.0], [-4.17, 7.223, 0.0], [-3.581, -0.232, 39.038]], "species": ["Si", "Si", "Si", "Si", "Si", "Si", "W", "W", "W", "Si", "Si", "Si", "Si", "W", "W", "W", "Si", "Si", "S", "S", "S", "S", "Cd", "Cd", "Cd", "Cd", "S", "S", "S", "S", "Cd", "Cd", "Cd", "Cd", "S", "S", "S", "S", "Cd", "Cd", "Cd", "Cd", "S", "S", "S", "S", "Cd", "Cd", "Cd", "Cd", "S", "S", "S", "S", "Cd", "Cd", "Cd", "Cd", "S", "S", "S", "S", "Cd", "Cd", "Cd", "Cd", "S", "S", "S", "S", "Cd", "Cd", "Cd", "Cd", "S", "Si", "S", "S", "S", "Si", "Si", "W", "Si", "Si", "W", "Si", "Si", "W", "W", "W", "W", "Si", "Si", "Si", "Si", "Si", "Si", "Si", "Si", "Si", "Si", "Si", "Si", "W", "W", "W", "Si", "Si", "Si", "Si", "Si", "Si", "W", "W", "W"], "cartesian_positions_angstrom": [[3.442, 1.298, -16.835], [6.272, 1.203, -16.82], [2.078, 3.608, -16.823], [-0.736, 3.684, -16.825], [3.42, 6.091, -16.829], [-2.102, 6.042, -16.826], [0.664, 6.044, -16.886], [4.866, 3.66, -16.882], [0.657, 1.278, -16.823], [4.144, 0.03, -14.733], [4.164, 4.848, -14.698], [1.311, 4.823, -14.682], [5.605, 2.48, -14.685], [-1.459, 4.932, -14.673], [2.694, 7.169, -14.669], [2.875, 2.461, -14.671], [1.344, 0.115, -14.634], [-0.056, 2.523, -14.4], [2.225, 6.472, -12.257], [3.698, 2.386, -12.256], [-1.767, 5.61, -12.237], [0.01, 2.385, -12.134], [-3.744, 7.115, -11.499], [1.903, 4.019, -11.433], [6.012, 3.255, -11.418], [4.137, 0.036, -11.302], [-4.073, 7.216, -8.939], [2.027, 3.712, -8.898], [6.197, 3.521, -8.882], [-0.009, 7.231, -8.798], [-0.001, 2.394, -8.056], [-2.074, 5.929, -8.033], [2.156, 6.103, -8.033], [4.058, 2.441, -8.028], [2.085, 6.019, -5.5], [4.17, 2.408, -5.5], [-2.085, 6.019, -5.5], [0.0, 2.408, -5.5], [0.0, 0.0, -4.666], [-2.085, 3.612, -4.666], [4.17, 0.0, -4.666], [2.085, 3.612, -4.666], [0.0, 0.0, -2.112], [-2.085, 3.612, -2.112], [4.17, 0.0, -2.112], [2.085, 3.612, -2.112], [2.085, 6.019, -1.277], [4.17, 2.408, -1.277], [-2.085, 6.019, -1.277], [0.0, 2.408, -1.277], [2.085, 6.019, 1.277], [4.17, 2.408, 1.277], [-2.085, 6.019, 1.277], [0.0, 2.408, 1.277], [0.0, 0.0, 2.112], [-2.085, 3.612, 2.112], [4.17, 0.0, 2.112], [2.085, 3.612, 2.112], [0.0, 0.0, 4.666], [-2.085, 3.612, 4.666], [4.17, 0.0, 4.666], [2.085, 3.612, 4.666], [2.085, 6.019, 5.5], [4.17, 2.408, 5.5], [-2.085, 6.019, 5.5], [0.0, 2.408, 5.5], [0.003, 2.353, 7.962], [4.162, 2.288, 8.077], [2.211, 6.102, 8.123], [-2.114, 5.981, 8.162], [2.119, 3.629, 8.59], [6.26, 3.533, 8.717], [0.032, 7.087, 8.922], [0.099, 0.016, 9.272], [1.101, 3.591, 10.957], [0.017, 1.782, 11.243], [6.284, 2.477, 11.303], [-0.343, 7.242, 11.643], [4.018, 5.095, 11.646], [2.546, 5.784, 13.26], [3.9, 3.428, 13.309], [5.433, 1.052, 13.303], [-1.607, 3.48, 13.326], [-0.226, 5.726, 13.34], [1.204, 3.418, 13.385], [2.533, 0.99, 13.373], [-0.174, 0.885, 13.419], [-2.896, 5.827, 13.497], [-0.827, 2.225, 15.527], [3.316, 4.646, 15.529], [-0.79, 7.06, 15.534], [4.766, 2.16, 15.498], [1.918, 7.096, 15.502], [0.589, 4.604, 15.557], [-3.585, 6.989, 15.582], [1.94, 2.262, 15.56], [-2.247, 4.65, 15.577], [-0.151, 5.871, 17.759], [-0.155, 1.063, 17.751], [4.019, 3.462, 17.747], [2.671, 0.988, 17.759], [-1.502, 3.391, 17.759], [2.658, 5.814, 17.76], [1.255, 3.424, 17.755], [-2.902, 5.832, 17.762], [5.435, 1.028, 17.75], [1.927, 7.087, 19.998], [1.944, 2.251, 19.973], [-2.233, 4.65, 19.975], [4.749, 2.196, 19.98], [0.591, 4.606, 19.976], [-3.598, 7.004, 19.976], [3.343, 4.634, 19.969], [-0.821, 7.042, 19.978], [-0.826, 2.223, 19.979]]}, "structure_relaxed_in_r2scan": {"lattice_angstrom": [[8.341, 0.0, 0.0], [-4.17, 7.223, 0.0], [-3.581, -0.216, 39.075]], "species": ["Si", "Si", "Si", "Si", "Si", "Si", "W", "W", "W", "Si", "Si", "Si", "Si", "W", "W", "W", "Si", "Si", "S", "S", "S", "S", "Cd", "Cd", "Cd", "Cd", "S", "S", "S", "S", "Cd", "Cd", "Cd", "Cd", "S", "S", "S", "S", "Cd", "Cd", "Cd", "Cd", "S", "S", "S", "S", "Cd", "Cd", "Cd", "Cd", "S", "S", "S", "S", "Cd", "Cd", "Cd", "Cd", "S", "S", "S", "S", "Cd", "Cd", "Cd", "Cd", "S", "S", "S", "S", "Cd", "Cd", "Cd", "Cd", "S", "Si", "S", "S", "S", "Si", "Si", "W", "Si", "Si", "W", "Si", "Si", "W", "W", "W", "W", "Si", "Si", "Si", "Si", "Si", "Si", "Si", "Si", "Si", "Si", "Si", "Si", "W", "W", "W", "Si", "Si", "Si", "Si", "Si", "Si", "W", "W", "W"], "cartesian_positions_angstrom": [[3.449, 1.303, -16.844], [6.29, 1.213, -16.817], [2.083, 3.635, -16.835], [-0.732, 3.663, -16.823], [3.427, 6.072, -16.829], [-2.091, 6.056, -16.827], [0.67, 6.029, -16.925], [4.893, 3.653, -16.899], [0.662, 1.266, -16.818], [4.17, 0.056, -14.76], [4.201, 4.83, -14.706], [1.314, 4.912, -14.692], [5.615, 2.425, -14.668], [-1.444, 4.95, -14.706], [2.644, 7.128, -14.697], [2.9, 2.477, -14.718], [1.268, 0.074, -14.608], [0.224, 2.704, -14.336], [2.195, 6.392, -12.2], [3.66, 2.32, -12.222], [-1.829, 5.581, -12.244], [-0.035, 2.458, -12.102], [-3.772, 7.174, -11.647], [1.926, 3.974, -11.361], [5.931, 3.232, -11.43], [4.106, -0.048, -11.316], [-4.072, 7.224, -8.997], [2.026, 3.706, -8.83], [6.196, 3.523, -8.883], [-0.012, 7.216, -8.798], [-0.017, 2.372, -8.068], [-2.099, 5.94, -8.055], [2.172, 6.126, -8.053], [4.072, 2.423, -8.042], [2.085, 6.019, -5.5], [4.17, 2.408, -5.5], [-2.085, 6.019, -5.5], [0.0, 2.408, -5.5], [0.0, 0.0, -4.666], [-2.085, 3.612, -4.666], [4.17, 0.0, -4.666], [2.085, 3.612, -4.666], [0.0, 0.0, -2.112], [-2.085, 3.612, -2.112], [4.17, 0.0, -2.112], [2.085, 3.612, -2.112], [2.085, 6.019, -1.277], [4.17, 2.408, -1.277], [-2.085, 6.019, -1.277], [0.0, 2.408, -1.277], [2.085, 6.019, 1.277], [4.17, 2.408, 1.277], [-2.085, 6.019, 1.277], [0.0, 2.408, 1.277], [0.0, 0.0, 2.112], [-2.085, 3.612, 2.112], [4.17, 0.0, 2.112], [2.085, 3.612, 2.112], [0.0, 0.0, 4.666], [-2.085, 3.612, 4.666], [4.17, 0.0, 4.666], [2.085, 3.612, 4.666], [2.085, 6.019, 5.5], [4.17, 2.408, 5.5], [-2.085, 6.019, 5.5], [0.0, 2.408, 5.5], [-0.019, 2.42, 7.942], [4.158, 2.312, 8.075], [2.144, 6.09, 8.101], [-2.149, 5.978, 8.129], [2.108, 3.632, 8.678], [6.25, 3.546, 8.811], [-0.02, 7.112, 8.915], [0.042, 0.027, 9.179], [1.123, 3.418, 11.011], [-0.038, 1.63, 11.188], [6.269, 2.436, 11.38], [-0.525, 7.165, 11.639], [4.011, 5.026, 11.67], [2.564, 5.835, 13.258], [3.964, 3.386, 13.329], [5.334, 1.006, 13.356], [-1.518, 3.58, 13.316], [-0.09, 5.768, 13.395], [1.245, 3.442, 13.475], [2.586, 1.08, 13.442], [-0.079, 0.865, 13.378], [-2.853, 5.849, 13.483], [-0.793, 2.24, 15.48], [3.377, 4.661, 15.505], [-0.782, 7.055, 15.562], [4.808, 2.203, 15.518], [1.957, 7.112, 15.507], [0.587, 4.631, 15.587], [-3.546, 7.01, 15.571], [1.971, 2.264, 15.593], [-2.234, 4.66, 15.576], [-0.131, 5.876, 17.785], [-0.141, 1.065, 17.757], [4.035, 3.47, 17.765], [2.693, 0.998, 17.781], [-1.48, 3.403, 17.766], [2.674, 5.821, 17.766], [1.264, 3.428, 17.77], [-2.9, 5.834, 17.773], [5.449, 1.029, 17.754], [1.944, 7.086, 20.027], [1.96, 2.251, 20.005], [-2.224, 4.652, 19.99], [4.769, 2.204, 20.007], [0.611, 4.619, 20.008], [-3.592, 7.021, 20.0], [3.35, 4.649, 19.974], [-0.801, 7.058, 19.989], [-0.826, 2.225, 19.983]]}}], "notes_on_the_results": {"notes": ["in cell 1 the two interfaces together are rich in the semiconductor's anions, as the search could choose among a face's endings and add atoms; a real contact with fewer to draw on could have another barrier", "at electron barriers under 0.18 eV the Fermi level is inside r²SCAN's own conduction band, whose electrons may hold the barrier up", "the search could add or remove atoms at the chemical potentials given, as if from a reservoir, and the interface energy includes what that gained; had the two crystals been their only source, with pure elements left over, the same cells would give 2.10 J/m², or less if those elements reacted in turn", "the calculated gap is 0.2 to 0.4 eV narrower than the measured one"]}, "run_times": ["structure search with the learned potential PET-MAD (115 atoms): 665 s on 16 vCPUs (AMD EPYC).", "r²SCAN relaxation in our DFT code (115 atoms): 131 s on 16 vCPUs (AMD EPYC).", "r²SCAN single point in our DFT code (115 atoms): 267 s on 16 vCPUs (AMD EPYC)."]}